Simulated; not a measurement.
{"series": "HfO2 with 2n Gd on cation sites, n Ti on cation sites and n anion vacancies, in a cell of 32 formula units, stress-free", "what_changes": "the number n", "about": "These values are gathered from the members' own records, and the series may have further members that aren't given here. A pair of members is compared in the methods that have both. The methods disagree on it if two put it in opposite orders, each by more than any stated margin, and it's otherwise too close to tell if one is within that margin. Signs are counted likewise. A percentage is null where the mean size is within the margin. Agreement between methods doesn't show that they're right.", "quantities": [{"quantity": "the monoclinic (P2₁/c) phase's energy over the polar phase's, in meV per formula unit", "methods_and_checks": ["DFT, from structures that the learned potential PET-MAD proposed. Each semilocal functional has its own relaxations, and any other method is a single point on those of r²SCAN+rVV10. The nearest checks against measurements follow, for r²SCAN+rVV10. The tetragonal phase's energy over the monoclinic's at 0 K, against the heats of that change in hot HfO2 and ZrO2: 28% too high on 2 values (mark 30%); the change is 98% off. This missed our marks. Whether the dopants with which one lab found a high remanent polarisation (Y, La, Sr, Ba, Nd, Sm and Er) favour polar over monoclinic HfO2, at 6.25%, more than those with a low one (Al, Ga, In, Mg, Co and Ni): 42 of 42 pairs go the right way. This met our marks. The order within either group wasn't tested. Which way HfO2's phases move with more Y, Sr, Ba, Mg or Ce, against experiment: 5 of 6 go the right way. This met our marks. The wrong one is Mg's."], "members": [{"member": "n = 0 (Hf32O64)", "r²SCAN+rVV10": -44.2, "r²SCAN": -61.7, "PBEsol": -60.8, "LDA": -49.6, "HSE06": -69.3, "RPA@r²SCAN": -45.1}, {"member": "n = 1 (Hf29Gd2TiO63)", "r²SCAN+rVV10": -37.6, "r²SCAN": -54.0, "PBEsol": -53.2, "LDA": -41.7, "HSE06": -62.5}, {"member": "n = 2 (Hf26Gd4Ti2O62)", "note": "Its own record lists a doubt. The cell that is listed as the polar phase is strongly distorted, and lies 26% of the way to the antipolar phase.", "r²SCAN": -31.4, "PBEsol": -30.7, "LDA": -16.5, "HSE06": -38.4}]}, {"quantity": "the tetragonal (P4₂/nmc) phase's energy over the polar phase's, in meV per formula unit", "methods_and_checks": ["DFT, from structures that the learned potential PET-MAD proposed. Each semilocal functional has its own relaxations, and any other method is a single point on those of r²SCAN+rVV10. The nearest checks against measurements follow, for r²SCAN+rVV10. The tetragonal phase's energy over the monoclinic's at 0 K, against the heats of that change in hot HfO2 and ZrO2: 28% too high on 2 values (mark 30%); the change is 98% off. This missed our marks. Whether the dopants with which one lab found a high remanent polarisation (Y, La, Sr, Ba, Nd, Sm and Er) favour polar over monoclinic HfO2, at 6.25%, more than those with a low one (Al, Ga, In, Mg, Co and Ni): 42 of 42 pairs go the right way. This met our marks. The order within either group wasn't tested. Which way HfO2's phases move with more Y, Sr, Ba, Mg or Ce, against experiment: 5 of 6 go the right way. This met our marks. The wrong one is Mg's."], "members": [{"member": "n = 0 (Hf32O64)", "r²SCAN+rVV10": 81.3, "r²SCAN": 82.7, "PBEsol": 75.3, "LDA": 68.3, "HSE06": 77.2, "RPA@r²SCAN": 74.4}, {"member": "n = 1 (Hf29Gd2TiO63)", "r²SCAN+rVV10": 21.8, "r²SCAN": 25.3, "PBEsol": 20.2, "LDA": 10.7, "HSE06": 20.6}, {"member": "n = 2 (Hf26Gd4Ti2O62)", "note": "In r²SCAN+rVV10 the tetragonal cell is nearer to the cubic phase than to the tetragonal one. Its own record lists a doubt. The cell that is listed as the polar phase is strongly distorted, and lies 26% of the way to the antipolar phase. The cell that is listed as tetragonal is so only on average. It has distorted with the cell's own period, and only 26% of the Hf and Zr that could have eight bonds keep them. An undistorted tetragonal phase would lie higher.", "r²SCAN": -29.7, "PBEsol": -31.6, "LDA": -38.4, "HSE06": -31.9}]}, {"quantity": "the polar phase's gap, in eV", "methods_and_checks": ["DFT, from structures that the learned potential PET-MAD proposed. Each semilocal functional has its own relaxations, and any other method is a single point on those of r²SCAN+rVV10. The gap counts a defect's level. The nearest checks against measurements follow. The HSE06 gap, against a film of Hf0.5Zr0.5O2: 6% too high on 1 value (mark 10%). This met our marks."], "members": [{"member": "n = 0 (Hf32O64)", "r²SCAN+rVV10": 4.98, "r²SCAN": 4.98, "PBEsol": 4.38, "LDA": 4.37, "HSE06": 6.14, "G₀W₀@r²SCAN": 6.47}, {"member": "n = 1 (Hf29Gd2TiO63)", "r²SCAN+rVV10": 3.05, "r²SCAN": 3.04, "PBEsol": 2.68, "LDA": 2.71, "HSE06": 4.33}, {"member": "n = 2 (Hf26Gd4Ti2O62)", "note": "Its own record lists a doubt. The cell that is listed as the polar phase is strongly distorted, and lies 26% of the way to the antipolar phase.", "r²SCAN+rVV10": 3.38, "r²SCAN": 3.38, "PBEsol": 3.01, "LDA": 3.02, "HSE06": 4.6}], "agreement": {"margin": 0.03, "all methods": {"on_each_member's_sign": {"agree": 3, "disagree": 0}, "on_each_pair's_order": {"agree": 3, "disagree": 0}}, "r²SCAN against r²SCAN+rVV10": {"on_each_member's_sign": {"agree": 3, "disagree": 0}, "on_each_pair's_order": {"agree": 3, "disagree": 0}, "mean_difference": -0.00333, "mean_absolute_difference_as_percent_of_the_mean_size": 0.1, "mean_absolute_difference_in_changes_between_members_as_percent_of_their_mean_size": 0.5}, "PBEsol against r²SCAN+rVV10": {"on_each_member's_sign": {"agree": 3, "disagree": 0}, "on_each_pair's_order": {"agree": 3, "disagree": 0}, "mean_difference": -0.447, "mean_absolute_difference_as_percent_of_the_mean_size": 11.7, "mean_absolute_difference_in_changes_between_members_as_percent_of_their_mean_size": 11.9}, "LDA against r²SCAN+rVV10": {"on_each_member's_sign": {"agree": 3, "disagree": 0}, "on_each_pair's_order": {"agree": 3, "disagree": 0}, "mean_difference": -0.437, "mean_absolute_difference_as_percent_of_the_mean_size": 11.5, "mean_absolute_difference_in_changes_between_members_as_percent_of_their_mean_size": 14.0}, "HSE06 against r²SCAN+rVV10": {"on_each_member's_sign": {"agree": 3, "disagree": 0}, "on_each_pair's_order": {"agree": 3, "disagree": 0}, "mean_difference": 1.22, "mean_absolute_difference_as_percent_of_the_mean_size": 32.1, "mean_absolute_difference_in_changes_between_members_as_percent_of_their_mean_size": 6.2}}}, {"quantity": "the barrier to uniform reversal by the tetragonal structure, in meV per formula unit", "methods_and_checks": ["DFT, from structures that the learned potential PET-MAD proposed. Each semilocal functional has its own relaxations, and any other method is a single point on those of r²SCAN+rVV10. A barrier is its top over the starting state, so it leaves out the larger climb from any lower structure on the way. Barriers have no measured values. The nearest checks against measurements follow, for r²SCAN+rVV10. The steepest slope of a uniform reversal's energy against its polarisation, on the route where it's least, against the coercive fields along c of (111) HfO2 films with Ce, Y or Zr: 7.7 times as large on 5 values (mark 50%). This missed our marks. Films switch by nuclei and moving walls."], "members": [{"member": "n = 0 (Hf32O64)", "r²SCAN+rVV10": 85.6, "r²SCAN": 84.6, "PBEsol": 79.8, "LDA": 78.9, "HSE06": 80.2, "RPA@r²SCAN": 83.9}, {"member": "n = 1 (Hf29Gd2TiO63)", "r²SCAN+rVV10": 47.2, "r²SCAN": 46.0, "PBEsol": 43.7, "LDA": 44.7, "HSE06": 43.4}, {"member": "n = 2 (Hf26Gd4Ti2O62)", "note": "No value, as the reversed state distorted past our own limits for counting it as that phase, or changed its variant."}], "agreement": {"margin": 2.0, "all methods": {"on_each_member's_sign": {"agree": 2, "disagree": 0}, "on_each_pair's_order": {"agree": 1, "disagree": 0}}, "r²SCAN against r²SCAN+rVV10": {"on_each_member's_sign": {"agree": 2, "disagree": 0}, "on_each_pair's_order": {"agree": 1, "disagree": 0}, "mean_difference": -1.1, "mean_absolute_difference_as_percent_of_the_mean_size": 1.7, "mean_absolute_difference_in_changes_between_members_as_percent_of_their_mean_size": 0.5}, "PBEsol against r²SCAN+rVV10": {"on_each_member's_sign": {"agree": 2, "disagree": 0}, "on_each_pair's_order": {"agree": 1, "disagree": 0}, "mean_difference": -4.65, "mean_absolute_difference_as_percent_of_the_mean_size": 7.0, "mean_absolute_difference_in_changes_between_members_as_percent_of_their_mean_size": 6.0}, "LDA against r²SCAN+rVV10": {"on_each_member's_sign": {"agree": 2, "disagree": 0}, "on_each_pair's_order": {"agree": 1, "disagree": 0}, "mean_difference": -4.6, "mean_absolute_difference_as_percent_of_the_mean_size": 6.9, "mean_absolute_difference_in_changes_between_members_as_percent_of_their_mean_size": 10.9}, "HSE06 against r²SCAN+rVV10": {"on_each_member's_sign": {"agree": 2, "disagree": 0}, "on_each_pair's_order": {"agree": 1, "disagree": 0}, "mean_difference": -4.6, "mean_absolute_difference_as_percent_of_the_mean_size": 6.9, "mean_absolute_difference_in_changes_between_members_as_percent_of_their_mean_size": 4.2}}}, {"quantity": "the barrier to uniform reversal across the cation planes, in meV per formula unit", "methods_and_checks": ["DFT, from structures that the learned potential PET-MAD proposed. Each semilocal functional has its own relaxations, and any other method is a single point on those of r²SCAN+rVV10. A barrier is its top over the starting state, so it leaves out the larger climb from any lower structure on the way. Barriers have no measured values. The nearest checks against measurements follow, for r²SCAN+rVV10. The steepest slope of a uniform reversal's energy against its polarisation, on the route where it's least, against the coercive fields along c of (111) HfO2 films with Ce, Y or Zr: 7.7 times as large on 5 values (mark 50%). This missed our marks. Films switch by nuclei and moving walls."], "members": [{"member": "n = 0 (Hf32O64)", "r²SCAN+rVV10": 167.7, "r²SCAN": 182.0, "PBEsol": 170.5, "LDA": 166.2, "HSE06": 200.1, "RPA@r²SCAN": 180.2}, {"member": "n = 1 (Hf29Gd2TiO63)", "r²SCAN+rVV10": 152.9, "r²SCAN": 162.0, "PBEsol": 151.6, "LDA": 151.4, "HSE06": 175.4}, {"member": "n = 2 (Hf26Gd4Ti2O62)", "note": "Its own record lists a doubt. The cell that is listed as the polar phase is strongly distorted, and lies 26% of the way to the antipolar phase.", "r²SCAN": 157.4, "PBEsol": 149.3, "LDA": 156.5, "HSE06": 164.6}]}, {"quantity": "the barrier on the lowest free path found, in meV per formula unit", "methods_and_checks": ["DFT, from structures that the learned potential PET-MAD proposed. Each semilocal functional has its own relaxations, and any other method is a single point on those of r²SCAN+rVV10. A barrier is its top over the starting state, so it leaves out the larger climb from any lower structure on the way. On a free path the rows of atoms needn't reverse in step, so its barrier depends on the cell's size. The main method is r²SCAN+rVV10. The other methods have only the saddle that is highest in the main one. Barriers have no measured values. The nearest checks against measurements follow, for r²SCAN+rVV10. The steepest slope of a uniform reversal's energy against its polarisation, on the route where it's least, against the coercive fields along c of (111) HfO2 films with Ce, Y or Zr: 7.7 times as large on 5 values (mark 50%). This missed our marks. Films switch by nuclei and moving walls."], "members": [{"member": "n = 0 (Hf32O64)", "r²SCAN+rVV10": 60.9, "r²SCAN": 65.4, "PBEsol": 60.0, "LDA": 59.7}, {"member": "n = 1 (Hf29Gd2TiO63)", "r²SCAN+rVV10": 34.0, "r²SCAN": 34.2, "PBEsol": 30.6, "LDA": 24.6, "HSE06": 30.6}, {"member": "n = 2 (Hf26Gd4Ti2O62)", "note": "Not every route had a reversed state to search towards. Its own record lists a doubt. The cell that is listed as the polar phase is strongly distorted, and lies 26% of the way to the antipolar phase.", "r²SCAN": 51.2, "PBEsol": 52.0, "LDA": 57.9, "HSE06": 50.3}]}, {"quantity": "the polarisation that reverses by the tetragonal structure, in μC/cm²", "methods_and_checks": ["DFT, from structures that the learned potential PET-MAD proposed. Each semilocal functional has its own relaxations, and any other method is a single point on those of r²SCAN+rVV10. The nearest checks against measurements follow, for r²SCAN+rVV10. The polarisation by the tetragonal route, against spontaneous ones inferred from Y-doped HfO2 films: 12% off on 3 values (mark 20%). This met our marks. That polarisation, against √3 times the remanent one of (111) HfO2 films with Ce, Y or Zr: 2.1 times as large on 5 values (mark 20%); the changes are 46% off; 2 of 2 go the right way. This missed our marks. A remanent value counts only the part of a film that is polar and switches."], "members": [{"member": "n = 0 (Hf32O64)", "r²SCAN+rVV10": 53.9, "r²SCAN": 52.2, "PBEsol": 54.4, "LDA": 56.9}, {"member": "n = 1 (Hf29Gd2TiO63)", "r²SCAN+rVV10": 48.6, "r²SCAN": 46.8, "PBEsol": 49.0, "LDA": 51.2}, {"member": "n = 2 (Hf26Gd4Ti2O62)", "note": "No value, as the reversed state distorted past our own limits for counting it as that phase, or changed its variant."}], "agreement": {"margin": 0.3, "all methods": {"on_each_member's_sign": {"agree": 2, "disagree": 0}, "on_each_pair's_order": {"agree": 1, "disagree": 0}}, "r²SCAN against r²SCAN+rVV10": {"on_each_member's_sign": {"agree": 2, "disagree": 0}, "on_each_pair's_order": {"agree": 1, "disagree": 0}, "mean_difference": -1.75, "mean_absolute_difference_as_percent_of_the_mean_size": 3.4, "mean_absolute_difference_in_changes_between_members_as_percent_of_their_mean_size": 1.9}, "PBEsol against r²SCAN+rVV10": {"on_each_member's_sign": {"agree": 2, "disagree": 0}, "on_each_pair's_order": {"agree": 1, "disagree": 0}, "mean_difference": 0.45, "mean_absolute_difference_as_percent_of_the_mean_size": 0.9, "mean_absolute_difference_in_changes_between_members_as_percent_of_their_mean_size": 1.9}, "LDA against r²SCAN+rVV10": {"on_each_member's_sign": {"agree": 2, "disagree": 0}, "on_each_pair's_order": {"agree": 1, "disagree": 0}, "mean_difference": 2.8, "mean_absolute_difference_as_percent_of_the_mean_size": 5.5, "mean_absolute_difference_in_changes_between_members_as_percent_of_their_mean_size": 7.5}}}, {"quantity": "the polarisation that reverses across the cation planes, in μC/cm²", "methods_and_checks": ["DFT, from structures that the learned potential PET-MAD proposed. Each semilocal functional has its own relaxations, and any other method is a single point on those of r²SCAN+rVV10. The nearest checks against measurements follow, for r²SCAN+rVV10. The polarisation by the tetragonal route, against spontaneous ones inferred from Y-doped HfO2 films: 12% off on 3 values (mark 20%). This met our marks. That polarisation, against √3 times the remanent one of (111) HfO2 films with Ce, Y or Zr: 2.1 times as large on 5 values (mark 20%); the changes are 46% off; 2 of 2 go the right way. This missed our marks. A remanent value counts only the part of a film that is polar and switches."], "members": [{"member": "n = 0 (Hf32O64)", "r²SCAN+rVV10": 68.2, "r²SCAN": 69.3, "PBEsol": 67.7, "LDA": 67.4}, {"member": "n = 1 (Hf29Gd2TiO63)", "r²SCAN+rVV10": 68.0, "r²SCAN": 69.2, "PBEsol": 67.8, "LDA": 67.7}, {"member": "n = 2 (Hf26Gd4Ti2O62)", "note": "Its own record lists a doubt. The cell that is listed as the polar phase is strongly distorted, and lies 26% of the way to the antipolar phase.", "r²SCAN": 70.6, "PBEsol": 70.0, "LDA": 70.5}]}]}